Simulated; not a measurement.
{"formula": "Y2O3", "space_group": "Pnma", "property": "point defect", "of": {"defect": "Mn on Y's site", "site": ["Y", "4c", 0.2594, 0.25, 0.9492]}, "method": {"name": "r²SCAN supercell at one k-point, searched from several starting structures in PBEsol, relaxed in VASP, given its energies by single points in our DFT code, corrected for its size, and set against HSE06's band edges", "program": "VASP 6.6.1 for the supercells' structures, with our DFT code for their energies, our DFT code for the band edges and the permittivity, and pydefect 0.10.1 for the correction", "known_error": "Twenty-nine levels of Ti to Cu, nearly all in tetrahedral semiconductors, were 0.2 eV from measured ones on average, but both in gaps of over 3.5 eV were 0.8 too high; formation energies were 0.5 eV off for Schottky and Frenkel pairs, nearly all in halides, and a like calculation of neutral oxygen vacancies was 0.8 eV off. All those tests but the oxygen vacancies' had VASP's energies for the supercells, and not our DFT code's. The cells weren't relaxed again in our DFT code, which would usually change the energies only slightly. A capture's relaxation and emission peak are more sensitive to that."}, "notes": ["The remaining notes are on the crystal's structure and ground state.", "The gap in r²SCAN is typically 20 to 30% too narrow, by our tests."], "caution": "Some of these results are doubtful; see the notes after them.", "values": {"host_band_gap_eV": 4.28, "stable_charges": [3, 2, 1, 0, -1], "further_charges_may_be_stable": true, "transition_levels": [{"charges": "+3/+2", "above_valence_band_eV": 0.42, "below_conduction_band_eV": 3.86}, {"charges": "+2/+1", "above_valence_band_eV": 1.1, "below_conduction_band_eV": 3.17}, {"charges": "+1/0", "above_valence_band_eV": 1.96, "below_conduction_band_eV": 2.31}, {"charges": "0/-1", "above_valence_band_eV": 2.34, "below_conduction_band_eV": 1.94}], "formation_energy_with_fermi_level_at_valence_band_top_eV": {"+4": -1.57, "+3": -1.8, "+2": -1.38, "+1": -0.28, "0": 1.68, "-1": 4.02}, "formation_energy_with_fermi_level_in_mid_gap_eV": 1.68, "growth_for_these_energies": {"favours_the_defect": "most", "chemical_potentials_from_elements_at_0_K_eV": {"Mn": -2.6, "Y": -6.29}, "in_equilibrium_with": ["solid YMnO₃ from the Materials Project"]}, "unpaired_electrons": {"+3": 1, "+2": 2, "+1": 3, "0": 4, "-1": 5}, "capture_of_a_carrier": {"charge_before": 1, "captures": "electron", "zero_phonon_line_eV": 2.31, "relaxation_energy_eV": null, "mean_phonon_energy_meV": null, "huang_rhys_factor": null, "classical_barrier_to_nonradiative_capture_eV": null, "emission_peak_if_radiative_eV": null, "emission_width_at_300_K_eV": null}}, "structure": {"cell": {"a": 5.975, "b": 3.315, "c": 12.926}, "sites": [["Y", "4c", 0.1822, 0.25, 0.198], ["Y", "4c", 0.2594, 0.25, 0.9492], ["O", "4c", 0.0255, 0.25, 0.3916], ["O", "4c", 0.1287, 0.25, 0.7806], ["O", "4c", 0.3614, 0.25, 0.5631]], "relaxed_in": "r²SCAN", "starting_structure": "a calculated one from the Materials Cloud three-dimensional crystals database, as copied in the data set Massive Atomic Diversity"}, "ground_state": {"method": "r²SCAN", "program": "our DFT code", "energy_above_hull_meV_per_atom": 101, "magnetic_order": "none"}, "notes_on_the_results": {"notes": ["Charges from +4 to −2 were calculated, in a supercell of 120 atoms whose images lie 11.6 Å apart. There, at one mean-value k-point, away from Γ, VASP relaxed 41 defect structures with PBEsol, and then, with r²SCAN, the best at each charge that the defect held. A relaxation stops, often at its first step in the second functional, once it is predicted to gain under 4 meV more in the first or 8 meV in the second, and that gain is counted. One that runs out of steps may have up to 50 meV left. The size correction (after Kumagai and Oba) uses a static permittivity of 20 to 31 by axis. Of two sites it is on the one that is lowest at a charge of +4, by 1.00 eV in PBEsol. Its other charges were started only there, and on another site its levels may differ.", "Aligned by the mean electrostatic potential, HSE06's valence-band top lies 0.76 eV below r²SCAN's, and its conduction-band bottom 0.21 eV above r²SCAN's, whose gap is 3.30 eV with the supercell's settings. Unless it is said below, a deep level stays put while those edges move, so its depth changes by that edge's shift.", "The formation energies and levels are from single points in our DFT code with r²SCAN, at the same k-point, on the structures that VASP relaxed: the perfect cell's and the defect's at charges of +4, +3, +2, +1, 0, −1 and −2. The elements' energies are our DFT code's too, as the chemical potentials are. The structures, the spins, the orbitals that decide which states count and the relaxation that follows a capture are VASP's. So are r²SCAN's own gap and band edges above, and the energy by which the perfect crystal traps a carrier, which therefore compares only roughly with the energies here.", "At a charge of +3, with one unpaired electron and 65% of the atoms' spin on one Mn, it has 6 O at 1.83 to 1.93 Å, where Y had 7 O at 2.23 to 2.60 Å (of which 1 O is now 3.38 Å away), and lies 0.4 Å off the site. At a charge of +2, with two unpaired electrons and 83% of the atoms' spin on one Mn, it has 6 O at 1.86 to 1.99 Å, where Y had 7 O at 2.23 to 2.60 Å (of which 1 O is now 3.33 Å away), and lies 0.4 Å off the site. At a charge of +1, with three unpaired electrons and 94% of the atoms' spin on one Mn, it has 6 O at 1.96 to 2.06 Å, where Y had 7 O at 2.23 to 2.60 Å (of which 1 O is now 3.33 Å away), and lies 0.4 Å off the site. At a charge of 0, with four unpaired electrons and 93% of the atoms' spin on one Mn, it has 6 O at 1.90 to 2.34 Å, where Y had 7 O at 2.23 to 2.60 Å (of which 1 O is now 3.39 Å away), and lies 0.5 Å off the site. At a charge of −1, with five unpaired electrons and 94% of the atoms' spin on one Mn, it has 6 O at 2.09 to 2.52 Å, where Y had 7 O at 2.23 to 2.60 Å (of which 1 O is now 3.10 Å away), and lies 0.3 Å off the site.", "At a charge of +1 the defect can capture an electron from the conduction-band bottom, which frees 2.31 eV. The energy that the atoms then give to phonons is too sensitive to the small forces that were left on the initial structure, so it isn't given, and nor is what follows from it. Any error in HSE06's gap passes into these energies. Transitions within Mn's own d or f shells weren't calculated.", "Where Mn has a partly filled d or f shell, its levels are less sure, since r²SCAN misplaces such a shell. At a charge of +4 a state with two unpaired electrons lay lowest in PBEsol, but had some of its charge in a band. So the one that was kept, with no unpaired electrons, may be an excited state, and that charge more stable than it seems.", "With the Fermi level at the valence-band top, the formation energy is 11.59 eV at a charge of −2. By these runs that charge is never stable, and in a larger cell the defect may not keep it.", "O₂ is taken as no richer than at 1000 K and 1 bar, and all else is at 0 K. With the Fermi level less than 0.69 eV above the valence-band top, or less than 0.26 eV below the conduction-band bottom, its energy is below zero, so it would form until it had pushed the Fermi level back.", "At a charge of +4, where it isn't stable, the last carriers may be the band's own, which only so small a cell holds near the defect. The level (+3/+2) lies inside r²SCAN's own valence band, and would leave the gap if it moved with that edge to HSE06's. By this method, the last hole at a charge of +3 is bound hardly more deeply, if at all, than one that traps itself in the perfect crystal, which gains 0.57 eV with its self-interaction avoided. So it may belong or pass to the host, and that charge may not be stable. Only the nearest neighbours are listed, so longer bonds may be left out. HSE06 often makes so wide a gap too narrow, by a few tenths of an eV or, in the widest, by over 2 eV, so levels may lie further from one edge or both than is given, and one just inside the true gap may be missed. The edges' error also passes into the formation energies of charged states, and of those with a shallow or localised carrier.", "The remaining notes are on the crystal's structure and ground state.", "The crystal lies 101 meV per atom above another structure of this formula, a measured one (COD 1513300) in space group Ia-3."]}, "run_times": {"this_property": ["Our DFT code, r²SCAN single point, 9 runs: from 11 s (20 atoms, 36 k-points) to 6.8 min (120 atoms, 1 k-point, spin-polarised, charged cell) on 4 vCPUs, summing to 31 min.", "Our DFT code, HSE06 single point with band energies (20 atoms, 24 k-points, bands at 2 k-points): 54 s on 16 vCPUs (AMD EPYC).", "Our DFT code, r²SCAN single point with band energies (20 atoms, 135 k-points, bands at 4 k-points): 18 s on 4 vCPUs (AMD EPYC).", "Our DFT code, r²SCAN DFPT Γ-point phonons, permittivity and Born charges with their ground state (20 atoms, 36 k-points, further k-points of its own for the field's response): 48 s on 16 vCPUs (AMD EPYC).", "pydefect, finite-size charge corrections, 45 runs: 2 to 3 s each on 4 vCPUs, summing to 1.9 min.", "Its runs, timed or not, include those on the perfect crystal, and any on an element, but not those behind its hull of competing phases."]}}